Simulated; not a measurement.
{"formula": "Li2SnS3", "space_group": "C2/c", "property": "lattice thermal conductivity", "of": {"temperature_K": 600}, "method": {"name": "the phonons' Boltzmann equation with three-phonon, four-phonon and isotope scattering, and wave-like tunnelling between branches, on forces from r²SCAN", "program": "The DFT code, phono3py 4.13 and FourPhonon 1.3, with our own scripts for the force constants", "known_error": "In our tests near 300 K, some in PBEsol, crystals that were too anharmonic for this method or had imaginary modes came out at 0.3 to 4 times the measured value."}, "notes": ["An element's sites are numbered in the order in which the structure lists them.", "Wavevectors q are in the reciprocal axes of the conventional cell.", "The values leave out spin–orbit coupling.", "The remaining notes are on the crystal's structure and ground state.", "The crystal lies 8 meV per atom above another structure of this formula, one built by analogy with a form of Li₂SnSe₃, in space group Cc.", "A real form can lie above another if it is made at high pressure or temperature. DFT can also misrank two forms, as r²SCAN puts rutile above anatase, and hcp Co above bcc.", "The gap in r²SCAN is typically 20 to 30% too narrow, by our tests."], "caution": "Some of these results are doubtful; see the notes after them.", "values": {"conductivity_W_per_m_K": null}, "structure": {"cell": {"a": 6.42, "b": 11.128, "c": 12.447, "beta": 99.88}, "sites": [["Li", "4c", 0.25, 0.25, 0], ["Li", "4e", 0, 0.5827, 0.25], ["Li", "8f", 0.2432, 0.0852, 0.5], ["Sn", "4e", 0, 0.2501, 0.25], ["Sn", "4e", 0, 0.9165, 0.25], ["S", "8f", 0.1119, 0.0828, 0.1306], ["S", "8f", 0.1346, 0.4079, 0.1287], ["S", "8f", 0.1351, 0.2424, 0.6305]], "relaxed_in": "r²SCAN", "starting_structure": "a measured one from the Crystallography Open Database"}, "ground_state": {"method": "r²SCAN", "program": "dft", "energy_above_hull_meV_per_atom": 8, "magnetic_order": "none"}, "notes_on_the_results": {"notes": ["The conductivity isn't settled, since at 600 K the calculated widths of its phonons are on average 31.7% of their frequencies, counting none as over 100%, and we trust this perturbation theory only up to 8%. Without four-phonon scattering, whose calculated rates are unsure once they are so high, the mean width would be 8.5%. The fitted force constants give no imaginary phonon.", "The solution itself came to 0.80 W/(m K), as a mean over directions. That and the figures below may be far off, and count as no values. In our tests, crystals that were too anharmonic mostly came out at 0.4 to 0.9 times their measured conductivities, but CuI at 4 times. The force constants were fitted to the forces in 70 randomly displaced supercells, with Born charges found by perturbation theory with r²SCAN.", "By direction, the solution came to 0.87 W/(m K) along a, 0.88 along b and 0.66 along c.", "The heat capacity is 2.22 MJ/(m³ K). In displacements as large as classical thermal motion's, the cubic forces are 28% of the harmonic ones. The strongest bonds set that figure, which says little of a loosely held atom. Over all the modes, most of which carry little heat, the phonons' widths are on average 31.7% of their frequencies, and would be 8.5% without four-phonon scattering. Four-phonon collisions make 19% of the scattering of those that carry the heat.", "Half of the heat is carried by phonons below 51 cm⁻¹, and nine tenths below 98, in a spectrum that reaches 383. Half is carried by free paths of over 4.5 nm, in modes that hold 0.69% of the heat capacity. Half is carried by phonons that are faster than 2.7 km/s, and half by those that live longer than 1.7 ps. These medians follow whichever modes still carry the heat, so more scattering can raise them.", "By frequency, in steps of 25 cm⁻¹ from zero, the shares of the heat are 8, 35, 35, 11, 3, 1, 0, 0 and 1%, with 5% above 225. By branch, counted from the lowest at each wavevector, the first 6 carry 11, 38, 14, 12, 9 and 4%, and the other 66 together 13%.", "These are the 8 modes with the largest shares of the heat on this mesh of 210 wavevectors, each with its number of equivalent wavevectors, its frequency, speed and lifetime, and their joint share: branch 2 at q = (0, 1/5, 1/3), ×4, 34 cm⁻¹, 3.1 km/s, 5.2 ps, 4.2%; branch 3 at q = (1/7, 1/5, 0), ×4, 51 cm⁻¹, 4.8 km/s, 2.3 ps, 3.7%; branch 2 at q = (1/7, 1/5, 0), ×4, 31 cm⁻¹, 3.1 km/s, 5.2 ps, 3.6%; branch 3 at q = (0, 1/5, 0), ×2, 32 cm⁻¹, 5.2 km/s, 3.9 ps, 3.2%; branch 2 at q = (0, 1/5, 0), ×2, 19 cm⁻¹, 3.2 km/s, 9.8 ps, 3.1%; branch 3 at q = (1/7, 0, 0), ×2, 40 cm⁻¹, 5.1 km/s, 2.6 ps, 2.9%; branch 2 at q = (1/7, 1/5, −1/3), ×4, 38 cm⁻¹, 2.9 km/s, 4.3 ps, 2.8%; branch 2 at q = (1/7, 0, 0), ×2, 25 cm⁻¹, 3.2 km/s, 6.5 ps, 2.8%. The modes nearest Γ also stand for the longer waves that the mesh misses, so their shares, and those of the lowest frequencies, depend on the mesh. The four-phonon rates are sampled at random, so the lifetime and share of a mode that is scattered mostly that way can be far off.", "It would be 15% higher without four-phonon scattering, the same with one isotope of each element, and the same by relaxation times, which treat every collision as resisting the flow. Tunnelling between modes gives 52% of it, or 0.42 W/(m K), which is left out of the shares of the heat above. Our own correction for the longest sound waves, which phono3py's mesh samples poorly, gives 7% of the conductivity. In grains of 100 nm, whose walls scatter every phonon, it is 0.77 W/(m K), or 96% as much. That includes 0.42 W/(m K) of tunnelling, which was calculated again with the walls' scattering added to the modes' widths. Of the heat in those grains, tunnelling aside, half is carried below 55 cm⁻¹ and nine tenths below 107, and the lowest three branches carry 60%. With tunnelling, the conductivity within such a grain is 0.84 W/(m K) along a, 0.84 along b and 0.64 along c. Tunnelling isn't calculated again for the mean values without four-phonon scattering and with one isotope of each element, but is held at 0.42 W/(m K).", "By the fitted force constants, the lowest optical mode at Γ is 48 cm⁻¹, moving the atoms mostly along a, with 59% of its kinetic energy on Sn (30% on Sn1 and 30% on Sn2) and 39% on S (13% on S3 and 13% on S1); and the lowest mode of the waves that double the cell, at q = (0, 0, 1/2), is 32 cm⁻¹, with 55% of its kinetic energy on Sn (27% on Sn1 and 27% on Sn2) and 40% on S (14% on S2 and 14% on S1). Under 40 cm⁻¹ the fit can be off by tens of cm⁻¹, and can hide a weak instability. A mode can be low because its atoms are heavy, so these shares needn't show which atom is held most loosely.", "At 600 K its phonons are strongly damped. Heat then also shifts their frequencies, which is left out, and can change the value by a third or more. This cell is nearly made up of copies of a smaller one, whose branches it folds together, so tunnelling's share isn't settled. In our test, on structures that a learned potential relaxed and with its forces, practically pure MgO, Si and AlN in cells of 16 to 64 atoms got 11 to 25% less conductivity than in their own cells, and up to 22% of it counted as tunnelling, against under 1%.", "A separate calculation of its harmonic spectrum, by frozen waves, found no imaginary mode at its own wavevectors."]}, "run_times": {"this_property": ["Drawing of randomly displaced supercells: 2 s on 4 vCPUs (Intel Xeon).", "r²SCAN single point, 74 runs: from 21 s (72 atoms, 2×2×2 k-mesh) to 3.5 min (120 atoms, 2×2×2 k-mesh) on 4 vCPUs, summing to 71 min.", "r²SCAN DFPT permittivity and Born charges with their ground state (24 atoms, 40 k-points, further k-points of its own for the field's response): 6 s on one H100 GPU.", "phono3py and FourPhonon, phonon Boltzmann transport with three-phonon scattering and randomly sampled four-phonon processes, after a fit of force constants to given forces (24 atoms, 210 three-phonon q-points): 5.2 min on 16 vCPUs (AMD EPYC).", "Together these used 6.1 vCPU-hours and 6 s of an H100."]}}